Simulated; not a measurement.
{"formula": "ZnBe2Se3", "space_group": "Cc", "property": "dielectric response", "method": {"name": "r²SCAN perturbation theory, at 0 K", "program": "dft", "known_error": "In our tests against measurements, in r²SCAN, electronic permittivities of main-group and closed-shell compounds were typically 4% too high (65 crystals), and static ones under 20 were 4% off (85, mostly measured at room temperature)."}, "notes": ["The indices and the reflectance, at normal incidence, hold well below the gap and above the vibrations, and the polarisability is by Clausius and Mossotti's relation. A single permittivity is a mean over directions, and the single index and the reflectance follow from the mean electronic permittivity. The principal indices are listed lowest first, and the birefringence is their spread.", "Tensors have x along a and y in the plane of a and b, and a Born tensor is that of the atom at its site's listed position, with a row for each direction of the field. An element's sites are numbered in the structure's order.", "The listed frequencies are harmonic, at Γ and transverse, with each degenerate set given once. Stability away from Γ wasn't calculated.", "The static permittivity is for a cell that keeps its shape, so it leaves out any part from a piezoelectric strain.", "The remaining notes are on the crystal's structure and ground state.", "The gap in r²SCAN is typically 20 to 30% too narrow, by our tests."], "caution": "Some of these results are doubtful; see the notes after them.", "structure": {"cell": {"a": 6.517, "b": 11.322, "c": 6.505, "beta": 109.1}, "sites": [["Zn", "4a", 0, 0.0863, 0], ["Be", "4a", 0.0002, 0.4167, 0.9986], ["Be", "4a", 0.498, 0.2457, 0.998], ["Se", "4a", 0.3606, 0.4049, 0.1066], ["Se", "4a", 0.3651, 0.2379, 0.6299], ["Se", "4a", 0.3952, 0.0817, 0.1318]], "relaxed_in": "r²SCAN", "starting_structure": "a calculated one from the Alexandria database"}, "values": {"static_permittivity": 8.29, "electronic_permittivity": 5.86, "ionic_permittivity": 2.43, "refractive_index": 2.42, "principal_refractive_indices": [2.41, 2.423, 2.429], "birefringence": 0.019, "reflectance_below_the_gap": 0.173, "electronic_polarisability_Å3_per_formula_unit": 16.7, "static_permittivity_tensor": [[8.29, 0, 0.05], [0, 8.29, 0], [0.05, 0, 8.29]], "electronic_permittivity_tensor": [[5.87, 0, 0.05], [0, 5.87, 0], [0.05, 0, 5.84]], "born_charges_e": [{"site": "Zn", "mean": 1.96, "tensor": [[1.95, 0.01, 0.04], [0.01, 1.99, 0.05], [0.03, -0.07, 1.93]]}, {"site": "Be1", "mean": 1.69, "tensor": [[1.72, -0.1, -0.08], [0.08, 1.65, 0.02], [-0.06, -0.02, 1.69]]}, {"site": "Be2", "mean": 1.7, "tensor": [[1.68, 0.08, 0.06], [-0.1, 1.72, -0.06], [0.06, 0.09, 1.71]]}, {"site": "Se1", "mean": -1.81, "tensor": [[-1.9, 0.1, -0.04], [0.11, -1.83, -0.07], [-0.04, -0.05, -1.7]]}, {"site": "Se2", "mean": -1.77, "tensor": [[-1.79, 0.11, -0.05], [0.11, -1.69, -0.05], [-0.03, -0.03, -1.82]]}, {"site": "Se3", "mean": -1.77, "tensor": [[-1.66, 0.02, 0.08], [0.01, -1.84, 0], [0.05, 0.01, -1.81]]}], "infrared_active_frequencies_cm-1": [78, 79, 95, 105, 121, 124, 140, 145, 157, 162, 188, 189, 194, 197, 205, 221, 226, 227, 229, 230, 233, 425, 431, 443, 448, 461, 473, 476, 489, 491, 504, 511, 523], "permittivity_that_each_adds": [0.0, 0.0, 0.01, 0.1, 0.08, 0.07, 0.07, 0.02, 0.04, 0.01, 0.0, 0.02, 0.01, 0.01, 0.01, 0.19, 0.01, 0.17, 0.06, 0.1, 0.0, 0.14, 0.01, 0.07, 0.03, 0.38, 0.21, 0.24, 0.01, 0.18, 0.11, 0.06, 0.02], "other_optical_frequencies_cm-1": [], "highest_polar_longitudinal_frequency_cm-1": 541}, "ground_state": {"method": "r²SCAN", "program": "dft", "energy_above_hull_meV_per_atom": 14, "magnetic_order": "none"}, "notes_on_the_results": {"notes": ["The k-mesh may be coarse for the vibrations. It wasn't refined further, since a small error in their forces would change the static permittivity by under 4%.", "Of the 2.43 that the ions add to the mean permittivity, 0.38 comes from the vibration at 461 cm⁻¹ (kinetic energy 91% Be), 0.24 from that at 476 cm⁻¹ (92% Be) and 0.21 from that at 473 cm⁻¹ (93% Be). The lowest vibration that adds 0.1 or more is at 105 cm⁻¹ (64% Se and 32% Zn), and adds 0.10. The polar vibrations' mean frequency, weighted by what each adds and taken over inverse squares, is 234 cm⁻¹.", "The lowest optical vibration's kinetic energy is 57% Se and 41% Zn, and the highest one's 99% Be."]}, "run_times": {"this_property": ["r²SCAN DFPT Γ-point phonons, permittivity and Born charges with their ground state (12 atoms, 36 k-points, further k-points of its own for the field's response): 54 s on 16 vCPUs (AMD EPYC)."]}}